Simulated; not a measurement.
{"material": "monolayer phosphorene on 1T-TaS₂", "family": "contacts to monolayer semiconductors", "design": {"channel": "phosphorene", "contact": "1T-TaS2", "face": null}, "system": "monolayer phosphorene on 1T-TaS₂", "channel": "phosphorene", "contact": "1T-TaS₂", "contact_structure": "1T", "contact_face": "(0001)", "method": "One unstrained sheet on a slab of the contact, relaxed in r²SCAN+rVV10 by our DFT code, with 0.1 eV of Gaussian smearing, from a structure that the learned potential PET-MAD had chosen and relaxed. The free sheet's HSE06 band edges, with spin–orbit shifts from r²SCAN in VASP, are placed by the electrostatic potential at the sheet's innermost atoms. The values are the cells' weighted mean.", "check_against_measurements": {"summary": "Against published spectra of 18 monolayers on clean conductors (such as those of Bruix et al.), hole barriers were 0.20 eV off (root mean square, and 0.64 at worst), and the change from one channel to another 0.13 eV off, while three monolayer transistors' electron barriers (Xing et al. and Liu et al.) were 0.16 to 0.63 eV under the calculated ones. The change from one contact to another is much less sure: in those spectra it was 0.23 eV off, no better than predicting no change (0.20), and in devices, mostly of thicker flakes that were calculated as one sheet, it was 0.34 eV off against 0.42, a gain that rests on one laboratory's series, with only 5 of 14 large calculated changes measured at half their size or more. One more measured contact gave no result, as its relaxation didn't settle. A later comparison, with one spectrum each of MoSSe, WSSe, PtTe₂, phosphorene, arsenene and PbI₂ (such as that of Sakano et al.), was worse: their hole barriers were 0.38 eV off (0.73 for phosphorene), and a change of channel 0.41 eV, against 0.73 for predicting none. Beyond those, only the dichalcogenides of Mo and W, PtSe₂, InSe and GaSe were compared. The other properties, the metallic compounds and most of the other contacts weren't.", "properties": {"electron barrier": {"bar": "missed, with an error of 0.23 eV in a change of contact in spectra, against 0.20 for predicting no change, though it met the bar in devices and, over all the spectra, for a change of channel", "least_change_taken_as_resolved": "0.45 eV"}, "hole barrier": {"bar": "missed, with an error of 0.23 eV in a change of contact in spectra, against 0.20 for predicting no change, though it met the bar in devices and, over all the spectra, for a change of channel", "least_change_taken_as_resolved": "0.45 eV"}}, "failed": {"a barrier's change between two contacts, against spectra": "an error in a change of 0.23 eV, against a bar of 0.40 and 0.20 for predicting no change, though it beat that against devices"}}, "limits": "This is an ideal, clean and static contact to an undoped sheet, unlike a metal that is evaporated straight onto one. The free sheet's edges are moved rigidly, which leaves out the contact's screening of the gap and the mixing of their states. Barriers read from transistors can be far lower. Only pure Fe, Co and Ni have spin, and no charge density wave is looked for, though a contact's free top layer can relax into one. The sheet can shift one thin slab's work function by up to about 0.3 eV.", "definitions": "The electron barrier is the sheet's conduction edge less the Fermi level, and the hole barrier the Fermi level less its valence edge. The spacing is between the two facing planes of atoms. The work of separation parts the two without letting either relax.", "free_sheet": {"structure": "black phosphorus", "lattice_A": [3.287, 4.587], "ionisation_energy_eV": 5.432, "electron_affinity_eV": 3.915}, "values": {"electron_barrier_eV": 1.174, "hole_barrier_eV": 0.343, "work_function_of_slab_underside_eV": 5.194, "vacuum_level_change_on_adding_sheet_eV": -0.083, "rigid_work_of_separation_J_per_m2": 0.307, "spacing_between_outer_planes_A": 3.324}, "cells": [{"contact_thickness": "2 layers", "contact_strains": [0.0164, -0.0173], "area_A2": 195.97, "weight": 1, "values": {"electron_barrier_eV": 1.174, "hole_barrier_eV": 0.343, "work_function_of_slab_underside_eV": 5.194, "vacuum_level_change_on_adding_sheet_eV": -0.083, "rigid_work_of_separation_J_per_m2": 0.307, "spacing_between_outer_planes_A": 3.324}, "largest_force_eV_per_A": 0.027, "structure_from_learned_potential": {"cell_A": [[-9.86, -9.173, 0.0], [6.573, -13.76, 0.0], [0.0, 0.0, 28.809]], "symbols": ["P", "P", "P", "P", "P", "P", "P", "P", "P", "P", "P", "P", "P", "P", "P", "P", "P", "P", "P", "P", "P", "P", "P", "P", "P", "P", "P", "P", "P", "P", "P", "P", "P", "P", "P", "P", "P", "P", "P", "P", "P", "P", "P", "P", "P", "P", "P", "P", "P", "P", "P", "P", "S", "S", "S", "S", "S", "S", "S", "S", "S", "S", "S", "S", "S", "S", "S", "S", "S", "S", "S", "S", "Ta", "Ta", "Ta", "Ta", "Ta", "Ta", "Ta", "Ta", "Ta", "Ta", "Ta", "Ta", "Ta", "Ta", "Ta", "Ta", "Ta", "Ta", "Ta", "Ta", "S", "S", "S", "S", "S", "S", "S", "S", "S", "S", "S", "S", "S", "S", "S", "S", "S", "S", "S", "S", "S", "S", "S", "S", "S", "S", "S", "S", "S", "S", "S", "S", "S", "S", "S", "S", "S", "S", "S", "S", "Ta", "Ta", "Ta", "Ta", "Ta", "Ta", "Ta", "Ta", "Ta", "Ta", "Ta", "Ta", "Ta", "Ta", "Ta", "Ta", "Ta", "Ta", "Ta", "Ta", "S", "S", "S", "S", "S", "S", "S", "S", "S", "S", "S", "S", "S", "S", "S", "S", "S", "S", "S", "S"], "positions_A": [[-10.854, -24.897, 21.754], [-9.211, -23.441, 21.737], [-9.217, -22.588, 19.666], [-10.866, -21.128, 19.707], [-10.861, -20.303, 21.785], [-9.213, -18.848, 21.775], [-9.213, -18.027, 19.695], [-10.853, -16.556, 19.673], [-7.57, -29.459, 21.783], [-5.923, -28.007, 21.741], [-5.923, -27.187, 19.658], [-7.573, -25.73, 19.65], [-7.576, -24.907, 21.733], [-5.929, -23.455, 21.767], [-5.923, -22.613, 19.696], [-7.563, -21.137, 19.696], [-7.571, -20.311, 21.776], [-5.928, -18.85, 21.772], [-5.92, -18.018, 19.696], [-7.568, -16.564, 19.692], [-7.575, -15.73, 21.771], [-5.93, -14.273, 21.793], [-5.928, -13.445, 19.714], [-7.563, -11.972, 19.7], [-4.289, -29.476, 21.749], [-2.64, -28.026, 21.753], [-2.634, -27.193, 19.675], [-4.274, -25.724, 19.678], [-4.287, -24.915, 21.767], [-2.643, -23.454, 21.809], [-2.633, -22.615, 19.739], [-4.277, -21.154, 19.709], [-4.281, -20.304, 21.78], [-2.642, -18.838, 21.761], [-2.647, -18.015, 19.678], [-4.284, -16.546, 19.714], [-4.28, -15.727, 21.796], [-2.638, -14.264, 21.782], [-2.643, -13.427, 19.706], [-4.292, -11.974, 19.699], [-4.283, -11.13, 21.771], [-2.643, -9.668, 21.756], [-2.648, -8.835, 19.677], [-4.288, -7.362, 19.71], [-0.991, -24.904, 21.782], [0.645, -23.435, 21.774], [0.646, -22.589, 19.701], [-1.005, -21.138, 19.728], [-0.994, -20.29, 21.797], [0.646, -18.826, 21.757], [0.636, -18.019, 19.667], [-1.003, -16.548, 19.672], [-4.124, -19.678, 16.234], [-4.948, -16.442, 16.167], [-5.661, -13.216, 16.219], [-6.548, -10.057, 16.312], [-0.773, -20.618, 16.174], [-1.599, -17.364, 16.139], [-2.371, -14.133, 16.216], [-3.225, -10.946, 16.316], [-4.013, -7.794, 16.228], [-4.828, -4.542, 16.159], [0.885, -15.055, 16.234], [0.078, -11.856, 16.349], [-0.745, -8.712, 16.365], [-1.543, -5.483, 16.212], [-2.43, -2.203, 16.248], [3.356, -12.773, 16.324], [2.471, -9.606, 16.357], [1.648, -6.374, 16.215], [0.884, -3.106, 16.299], [0.035, 0.033, 16.33], [-2.282, -19.314, 14.76], [-3.084, -15.882, 14.739], [-3.703, -12.679, 14.71], [-4.707, -9.749, 14.774], [-5.355, -6.504, 14.727], [0.404, -16.856, 14.707], [-0.404, -13.539, 14.728], [-1.303, -10.549, 14.769], [-1.98, -7.49, 14.729], [-2.732, -4.024, 14.744], [2.793, -14.471, 14.719], [1.945, -11.465, 14.758], [1.063, -8.413, 14.743], [0.387, -4.828, 14.734], [-0.511, -1.765, 14.718], [5.223, -12.509, 14.754], [4.169, -9.219, 14.733], [-6.44, -14.924, 14.747], [-7.107, -11.865, 14.712], [-8.009, -8.88, 14.757], [-3.587, -17.866, 13.312], [-4.41, -14.613, 13.235], [-5.175, -11.467, 13.167], [-6.028, -8.283, 13.265], [-0.251, -18.807, 13.328], [-1.077, -15.549, 13.293], [-1.86, -12.358, 13.171], [-2.743, -9.197, 13.261], [-3.473, -5.969, 13.309], [2.272, -16.487, 13.256], [1.406, -13.267, 13.142], [0.563, -10.128, 13.178], [-0.209, -6.864, 13.267], [-1.032, -3.632, 13.128], [4.664, -14.214, 13.152], [3.874, -11.027, 13.229], [2.988, -7.754, 13.265], [2.189, -4.523, 13.114], [-8.484, -10.556, 13.136], [-2.714, -21.121, 13.243], [-4.108, -19.722, 10.032], [-4.93, -16.512, 10.032], [-5.752, -13.301, 10.032], [-6.573, -10.09, 10.032], [-0.822, -20.639, 10.032], [-1.643, -17.429, 10.032], [-2.465, -14.218, 10.032], [-3.287, -11.008, 10.032], [-4.108, -7.797, 10.032], [-4.93, -4.586, 10.032], [0.822, -15.136, 10.032], [0.0, -11.925, 10.032], [-0.822, -8.714, 10.032], [-1.643, -5.504, 10.032], [-2.465, -2.293, 10.032], [3.287, -12.842, 10.032], [2.465, -9.632, 10.032], [1.643, -6.421, 10.032], [0.822, -3.211, 10.032], [0.0, 0.0, 10.032], [-2.191, -19.264, 8.52], [-3.013, -16.053, 8.52], [-3.834, -12.842, 8.52], [-4.656, -9.632, 8.52], [-5.478, -6.421, 8.52], [0.274, -16.97, 8.52], [-0.548, -13.76, 8.52], [-1.369, -10.549, 8.52], [-2.191, -7.338, 8.52], [-3.013, -4.128, 8.52], [2.739, -14.677, 8.52], [1.917, -11.466, 8.52], [1.096, -8.256, 8.52], [0.274, -5.045, 8.52], [-0.548, -1.835, 8.52], [5.204, -12.384, 8.52], [4.382, -9.173, 8.52], [-6.299, -15.136, 8.52], [-7.121, -11.925, 8.52], [-7.943, -8.714, 8.52], [-3.56, -17.888, 7.0], [-4.382, -14.677, 7.0], [-5.204, -11.466, 7.0], [-6.026, -8.256, 7.0], [-0.274, -18.805, 7.0], [-1.096, -15.594, 7.0], [-1.917, -12.384, 7.0], [-2.739, -9.173, 7.0], [-3.56, -5.962, 7.0], [2.191, -16.512, 7.0], [1.369, -13.301, 7.0], [0.548, -10.09, 7.0], [-0.274, -6.88, 7.0], [-1.096, -3.669, 7.0], [4.656, -14.218, 7.0], [3.834, -11.008, 7.0], [3.013, -7.797, 7.0], [2.191, -4.586, 7.0], [-8.49, -10.549, 7.0], [-2.739, -21.098, 7.0]]}, "structure_after_dft": {"cell_A": [[-9.86, -9.173, 0.0], [6.573, -13.76, 0.0], [0.0, 0.0, 28.809]], "symbols": ["P", "P", "P", "P", "P", "P", "P", "P", "P", "P", "P", "P", "P", "P", "P", "P", "P", "P", "P", "P", "P", "P", "P", "P", "P", "P", "P", "P", "P", "P", "P", "P", "P", "P", "P", "P", "P", "P", "P", "P", "P", "P", "P", "P", "P", "P", "P", "P", "P", "P", "P", "P", "S", "S", "S", "S", "S", "S", "S", "S", "S", "S", "S", "S", "S", "S", "S", "S", "S", "S", "S", "S", "Ta", "Ta", "Ta", "Ta", "Ta", "Ta", "Ta", "Ta", "Ta", "Ta", "Ta", "Ta", "Ta", "Ta", "Ta", "Ta", "Ta", "Ta", "Ta", "Ta", "S", "S", "S", "S", "S", "S", "S", "S", "S", "S", "S", "S", "S", "S", "S", "S", "S", "S", "S", "S", "S", "S", "S", "S", "S", "S", "S", "S", "S", "S", "S", "S", "S", "S", "S", "S", "S", "S", "S", "S", "Ta", "Ta", "Ta", "Ta", "Ta", "Ta", "Ta", "Ta", "Ta", "Ta", "Ta", "Ta", "Ta", "Ta", "Ta", "Ta", "Ta", "Ta", "Ta", "Ta", "S", "S", "S", "S", "S", "S", "S", "S", "S", "S", "S", "S", "S", "S", "S", "S", "S", "S", "S", "S"], "positions_A": [[-10.847, -24.897, 21.621], [-9.204, -23.427, 21.61], [-9.218, -22.59, 19.521], [-10.87, -21.119, 19.553], [-10.852, -20.292, 21.641], [-9.2, -18.83, 21.618], [-9.2, -18.022, 19.518], [-10.845, -16.54, 19.505], [-7.56, -29.454, 21.646], [-5.91, -27.992, 21.604], [-5.918, -27.19, 19.499], [-7.57, -25.72, 19.488], [-7.572, -24.906, 21.59], [-5.923, -23.445, 21.626], [-5.918, -22.618, 19.538], [-7.559, -21.127, 19.521], [-7.562, -20.308, 21.616], [-5.917, -18.84, 21.618], [-5.902, -18.014, 19.525], [-7.552, -16.549, 19.526], [-7.569, -15.738, 21.629], [-5.924, -14.27, 21.672], [-5.92, -13.447, 19.581], [-7.551, -11.961, 19.544], [-4.28, -29.478, 21.6], [-2.63, -28.019, 21.614], [-2.622, -27.197, 19.519], [-4.266, -25.718, 19.51], [-4.282, -24.919, 21.618], [-2.638, -23.448, 21.676], [-2.617, -22.618, 19.592], [-4.267, -21.151, 19.543], [-4.273, -20.307, 21.629], [-2.639, -18.825, 21.626], [-2.637, -18.012, 19.523], [-4.27, -16.527, 19.554], [-4.273, -15.735, 21.661], [-2.633, -14.258, 21.668], [-2.644, -13.427, 19.58], [-4.29, -11.962, 19.564], [-4.272, -11.122, 21.651], [-2.633, -9.646, 21.619], [-2.644, -8.83, 19.518], [-4.283, -7.344, 19.559], [-0.983, -24.907, 21.646], [0.65, -23.422, 21.658], [0.656, -22.585, 19.569], [-0.996, -21.126, 19.593], [-0.986, -20.284, 21.673], [0.655, -18.809, 21.629], [0.638, -18.019, 19.518], [-0.995, -16.531, 19.519], [-4.06, -19.691, 16.27], [-4.862, -16.421, 16.082], [-5.666, -13.178, 16.221], [-6.473, -10.019, 16.297], [-0.77, -20.597, 16.222], [-1.557, -17.356, 16.093], [-2.372, -14.099, 16.222], [-3.192, -10.926, 16.318], [-4.027, -7.748, 16.191], [-4.837, -4.524, 16.136], [0.913, -15.013, 16.207], [0.081, -11.83, 16.302], [-0.728, -8.684, 16.226], [-1.572, -5.437, 16.148], [-2.375, -2.17, 16.196], [3.357, -12.74, 16.284], [2.547, -9.616, 16.274], [1.696, -6.339, 16.114], [0.909, -3.092, 16.199], [0.082, 0.09, 16.274], [-2.282, -19.322, 14.706], [-2.871, -15.844, 14.69], [-3.744, -12.659, 14.685], [-4.586, -9.719, 14.72], [-5.523, -6.502, 14.69], [0.495, -16.788, 14.691], [-0.48, -13.557, 14.675], [-1.357, -10.617, 14.715], [-2.098, -7.445, 14.687], [-2.883, -3.935, 14.679], [2.834, -14.474, 14.667], [1.906, -11.523, 14.708], [1.227, -8.372, 14.703], [0.269, -4.812, 14.679], [-0.433, -1.653, 14.661], [5.211, -12.464, 14.714], [4.402, -9.252, 14.71], [-6.29, -14.894, 14.695], [-7.008, -11.756, 14.669], [-7.879, -8.821, 14.722], [-3.52, -17.839, 13.249], [-4.342, -14.609, 13.19], [-5.153, -11.442, 13.096], [-5.982, -8.275, 13.182], [-0.233, -18.762, 13.286], [-1.021, -15.527, 13.172], [-1.884, -12.354, 13.094], [-2.695, -9.178, 13.167], [-3.511, -5.934, 13.299], [2.269, -16.426, 13.126], [1.398, -13.273, 13.1], [0.576, -10.084, 13.177], [-0.21, -6.842, 13.273], [-1.054, -3.573, 13.109], [4.694, -14.195, 13.091], [3.862, -11.005, 13.19], [3.069, -7.746, 13.25], [2.214, -4.5, 13.144], [-8.443, -10.529, 13.09], [-2.702, -21.11, 13.2], [-4.108, -19.722, 10.23], [-4.93, -16.512, 10.23], [-5.752, -13.301, 10.23], [-6.573, -10.09, 10.23], [-0.822, -20.639, 10.23], [-1.643, -17.429, 10.23], [-2.465, -14.218, 10.23], [-3.287, -11.008, 10.23], [-4.108, -7.797, 10.23], [-4.93, -4.586, 10.23], [0.822, -15.136, 10.23], [0.0, -11.925, 10.23], [-0.822, -8.714, 10.23], [-1.643, -5.504, 10.23], [-2.465, -2.293, 10.23], [3.287, -12.842, 10.23], [2.465, -9.632, 10.23], [1.643, -6.421, 10.23], [0.822, -3.211, 10.23], [0.0, 0.0, 10.23], [-2.191, -19.264, 8.713], [-3.013, -16.053, 8.713], [-3.834, -12.842, 8.713], [-4.656, -9.632, 8.713], [-5.478, -6.421, 8.713], [0.274, -16.97, 8.713], [-0.548, -13.76, 8.713], [-1.369, -10.549, 8.713], [-2.191, -7.338, 8.713], [-3.013, -4.128, 8.713], [2.739, -14.677, 8.713], [1.917, -11.466, 8.713], [1.096, -8.256, 8.713], [0.274, -5.045, 8.713], [-0.548, -1.835, 8.713], [5.204, -12.384, 8.713], [4.382, -9.173, 8.713], [-6.299, -15.136, 8.713], [-7.121, -11.925, 8.713], [-7.943, -8.714, 8.713], [-3.56, -17.888, 7.191], [-4.382, -14.677, 7.191], [-5.204, -11.466, 7.191], [-6.026, -8.256, 7.191], [-0.274, -18.805, 7.191], [-1.096, -15.594, 7.191], [-1.917, -12.384, 7.191], [-2.739, -9.173, 7.191], [-3.56, -5.962, 7.191], [2.191, -16.512, 7.191], [1.369, -13.301, 7.191], [0.548, -10.09, 7.191], [-0.274, -6.88, 7.191], [-1.096, -3.669, 7.191], [4.656, -14.218, 7.191], [3.834, -11.008, 7.191], [3.013, -7.797, 7.191], [2.191, -4.586, 7.191], [-8.49, -10.549, 7.191], [-2.739, -21.098, 7.191]]}}], "notes_on_the_results": {"notes": ["the contact's top layer has distorted, by up to 0.20 Å, as in a charge density wave that fits this cell or by the sheet's pull, while the slab's bottom was held flat, so the barriers and the step in the vacuum level include any change that this makes in the contact"]}, "run_times": ["starting structure from the learned potential PET-MAD (172 atoms): 168 s on 16 vCPUs (AMD EPYC).", "r²SCAN+rVV10 relaxation in our DFT code (172 atoms): 4,414 s on 60 vCPUs (Intel Xeon).", "r²SCAN+rVV10 single point in our DFT code (172 atoms): 181 s on 60 vCPUs (Intel Xeon).", "r²SCAN+rVV10 single points on the whole and its two parts in our DFT code (172 atoms): 212 s on 60 vCPUs (AMD EPYC)."]}